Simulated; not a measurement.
{"formula": "La2IrGa3", "space_group": "Cm", "property": "plasma frequency and Fermi velocity", "method": {"name": "r²SCAN", "program": "The DFT code and BoltzTraP2 26.3.1", "known_error": "In our tests on 28 metals, its plasma frequencies missed the measured ones by 13% in the median and were mostly too high, most of all in the magnets Fe and FeSn, at 1.7 and 2.6 times the measured."}, "notes": ["BoltzTraP2 interpolated the bands from 1150 irreducible k-points. The sums over the Fermi surface are at 300 K, without spin–orbit coupling. The plasma frequency is Drude's, unscreened. All electrons are taken to have one mean free path λ, which isn't calculated. Correlations that make electrons heavier are left out."], "values": {"plasma_frequency_eV": 3.16, "rms_fermi_velocity_1e5_m_per_s": 3.82, "resistivity_times_mean_free_path_1e-16_ohm_m2": 21.1, "lowest_plasma_frequency_eV": 2.37, "highest_plasma_frequency_eV": 4.16, "resistivity_times_mean_free_path_along_best_axis_1e-16_ohm_m2": 13.3, "resistivity_times_mean_free_path_along_worst_axis_1e-16_ohm_m2": 35.4}, "structure": {"cell": {"a": 11.335, "b": 4.238, "c": 7.364, "beta": 130.23}, "sites": [["La", "2a", 0, 0, 0], ["La", "2a", 0.1171, 0, 0.6005], ["Ir", "2a", 0.4077, 0, 0.62], ["Ga", "2a", 0.3625, 0, 0.2135], ["Ga", "2a", 0.7012, 0, -0.0107], ["Ga", "2a", 0.7585, 0, 0.4107]], "relaxed_in": "r²SCAN", "starting_structure": "a calculated one from the Alexandria database"}, "ground_state": {"method": "r²SCAN", "program": "dft", "energy_above_hull_meV_per_atom": 69, "magnetic_order": "none"}, "notes_on_the_results": {"notes": ["The plasma frequency is 4.16 eV along b, 2.66 at 10° from the normal to the bc plane and 2.37 at 10° from c, with a root mean square of 3.16. On their own k-mesh, these sums have 0.59 states per eV and atom at the Fermi level.", "The resistivity times λ is 13.3 × 10⁻¹⁶ Ω m² along b, 25.7 at 20° from the normal to the bc plane and 35.4 at 20° from c, with a harmonic mean of 21.1."]}, "run_times": {"this_property": ["r²SCAN single point with band energies, 5 runs (6 atoms, 360 k-points): from 13 s (bands at 164 k-points) to 22 s (bands at 1,150 k-points) on 16 vCPUs (AMD EPYC), summing to 83 s.", "BoltzTraP2, band interpolation and Boltzmann transport, 3 runs (6 atoms, 4 bands): from 5 s (164 irreducible k-points) to 11 s (1,150 irreducible k-points) on 4 vCPUs (Intel Xeon), summing to 22 s.", "Together these used 24 vCPU-minutes."]}}